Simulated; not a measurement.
{"formula": "SrCa3IrO6", "space_group": "C2", "property": "surface energy and band edges", "of": {"face": "(1 1 0)", "terminations": ["Sr, with O at 0.26 Å beneath it as cut", "O, with 2 Ca at 0.32 Å, O at 0.62 Å and Ca at 1.27 Å beneath it as cut"]}, "method": {"name": "r²SCAN on a slab, with HSE06 for the band edges that are marked so", "program": "dft", "known_error": "Magnets with a gap are untested, and on ten faces of other crystals ionisation energies were on average 0.8 eV too low in r²SCAN and 0.4 eV off in HSE06, and up to 1.7 and 1.1 too low."}, "notes": ["The slab was started in the crystal's magnetic order, and no other was tried at the face.", "The moments are sizes, for each element's outermost atoms, however deep those lie. Each is within a sphere whose radius is about 0.4 of its atom's shortest bond, so a change in that bond at the face changes the value by that alone.", "The cut breaks 18.2 Ca–O (2.34 to 2.87 Å), 9.1 Sr–O (2.58 to 2.72 Å) and 2.3 Ir–O (2.07 Å) bonds per nm², for the two new faces together.", "The slab's two sides differ, so its energy and stress are their means, and any pair of numbers is in the order of the terminations.", "The slab's atoms weren't shaken in DFT, so any distortion that orders the orbitals at the face may have been missed. In our tests with a U on six faces whose ions have a choice of orbitals, shaking lowered two surface energies, by 12 and 23%.", "The slab is bare and stoichiometric. A learned potential (PET-OMat) chose its cut and starting positions, from which r²SCAN relaxed it, with its middle held. A reconstruction may have been missed.", "The values leave out spin–orbit coupling.", "The remaining notes are on the crystal's structure and ground state.", "The magnetic orders were compared without spin–orbit coupling, which is strong on Ir, and can change which is lowest.", "r²SCAN can choose the wrong magnetic order, or give one to a crystal that really has none."], "caution": "Some of these results are doubtful; see the notes after them.", "structure": {"cell": {"a": 9.153, "b": 9.657, "c": 6.613, "beta": 90.58}, "sites": [["Sr", "4c", 0.1855, 0, 0.1335], ["Ca", "2a", 0, 0.3285, 0], ["Ca", "2a", 0, 0.6819, 0], ["Ca", "2b", 0, 0.1802, 0.5], ["Ca", "2b", 0, 0.5343, 0.5], ["Ca", "4c", 0.1826, 0.8577, 0.6359], ["Ir", "4c", 0.2469, 0.6812, 0.2536], ["O", "4c", 0.0639, 0.79, 0.3059], ["O", "4c", 0.0719, 0.0693, 0.7936], ["O", "4c", 0.1236, 0.5092, 0.1778], ["O", "4c", 0.1289, 0.3501, 0.6674], ["O", "4c", 0.2429, 0.751, 0.9609], ["O", "4c", 0.2484, 0.1201, 0.4559]], "relaxed_in": "r²SCAN", "starting_structure": "a calculated one from the Materials Project", "slab": {"atoms": 132, "thickness_A": 19.9, "surface_cell": {"a": 6.61, "b": 13.31, "gamma": 90.4}}}, "values": {"mean_surface_energy_J_per_m2": 1.21, "ionisation_energy_eV": [2.97, 2.85], "electron_affinity_eV": [2.68, 2.56], "ionisation_energy_hse06_eV": [3.7, 3.59], "electron_affinity_hse06_eV": [2.13, 2.03], "mean_tensile_surface_stress_averaged_over_directions_N_per_m": 1.1, "outer_atoms_move_out_from_slab_middle_A": [{"Sr": -0.16}, {"O": -0.11}], "moment_within_spheres_of_topmost_atoms_μB": [{"Ir": 0.42}, {"Ir": 0.46}], "their_moment_within_spheres_in_the_crystal_μB": [{"Ir": 0.46}, {"Ir": 0.46}]}, "ground_state": {"method": "r²SCAN", "program": "dft", "energy_above_hull_meV_per_atom": 31, "magnetic_order": "antiferromagnetic", "kind_of_order_is_decided_in_this_method": false}, "notes_on_the_results": {"notes": ["The surface stress isn't converged with thickness: a thinner slab gives 0.9 N/m.", "Another cut of this face, which the learned potential puts about as low or lower, wasn't calculated to the end or failed a check.", "The remaining notes are on the crystal's structure and ground state.", "The ground state's band edges weren't searched for again with spin–orbit coupling, so its gap with that may be too wide.", "Without a U, the gap in r²SCAN of a compound with moments on an open d shell can be several times too narrow."]}, "run_times": {"this_property": ["The learned potential PET-OMat, first guess at the structure, which DFT may not use (44 atoms): 10 s on 4 vCPUs (AMD EPYC).", "The learned potential PET-OMat, screening and relaxations of candidate slabs, 5 runs: from 13 s (at most 96 atoms) to 11 min (at most 200 atoms, 9 faces) on 16 vCPUs (AMD EPYC), summing to 20 min.", "r²SCAN single point, 17 runs (spin-polarised): from 48 s (88 atoms, 6 k-points, cell with vacuum) to 46 min (220 atoms, 9 k-points, cell with vacuum) on 16 vCPUs, summing to 2.3 h.", "r²SCAN single point (132 atoms, 54 k-points, spin-polarised, cell with vacuum): 12 min on 32 vCPUs (AMD EPYC).", "r²SCAN relaxation in a fixed cell, 6 runs (spin-polarised, cell with vacuum): from 2.4 min (132 atoms, 4 k-points, 8 steps) to 19 min (220 atoms, 4 k-points, 5 steps) on 16 vCPUs, summing to 47 min.", "r²SCAN single point with band energies, 5 runs (spin-polarised): from 35 s (44 atoms, 16 k-points, bands at 1 k-point) to 22 min (220 atoms, 9 k-points, bands at 14 k-points, cell with vacuum) on 16 vCPUs, summing to 41 min.", "HSE06 single point with band energies (44 atoms, 16 k-points, bands at 2 k-points, spin-polarised): 2.0 min on 32 vCPUs (Intel Xeon).", "HSE06 single point (88 atoms, 6 k-points, spin-polarised, cell with vacuum): 22 min on 16 vCPUs (Intel Xeon).", "HSE06 single point, 2 runs (spin-polarised, cell with vacuum): 5.7 min (88 atoms, 6 k-points) and 20 min (132 atoms, 4 k-points) on 32 vCPUs.", "Together these used 92 vCPU-hours.", "These runs were for 4 cuts of its faces together."]}}